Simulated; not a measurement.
{"formula": "Ba2Pt3AgSb4", "space_group": "P-4m2", "property": "optical response and colour of a metal", "method": {"name": "r²SCAN+rVV10", "program": "dft", "known_error": "In our tests on 21 metals, its reflectance near 633 nm missed the measured one by 4 percentage points in the median, but by 19 to 28 in copper, TiN and AuAl₂, and in an earlier test by 38 in VN."}, "notes": ["The spectrum is that of independent particles, without local fields or spin–orbit coupling. The free electrons' damping isn't calculated, but taken as 0.1 eV. The transitions between bands are smeared by 0.1 eV, and their lifetimes, which would smooth peaks and dips, are left out.", "A reflectance is a flat surface's at normal incidence, and the colour is that of its mirror reflection in daylight. They and ε are means over polarisations. The film is free-standing and has that mean ε, and the sunlight is AM1.5G. The sphere is far smaller than the wavelength, and a value for a range is a mean over photon energy.", "The lowest plasmon is taken as the first energy at which ε₁ rises through zero with an ε₂ under 2, or under 5 if that zero is sharp. The strongest peak of energy loss can lie far higher. Over 8 eV ε₁ often grazes zero, so the plasmon can be many eV wide, and another zero could have counted. Its energy hasn't been tested against measurement."], "values": {"unscreened_plasma_energy_of_free_electrons_eV": 3.93, "least_unscreened_plasma_energy_over_polarisations_eV": 2.68, "polarisation_of_plasmon_and_onset": "across c", "lowest_plasmon_eV": 12.36, "interband_onset_eV": null, "reflectance_percent": {"450 nm": 40, "550 nm": 38, "633 nm": 42, "650 nm": 44}, "permittivity_at_633_nm": {"ε1": -0.52, "ε2": 8.9}, "interband_ε2": {"0.5 eV": 42, "0.75 eV": 31, "1 eV": 25, "1.25 eV": 21, "1.5 eV": 15, "2 eV": 8.7, "3 eV": 10, "5 eV": 7.2}, "plasmonic_quality_−ε1/ε2_at_633_nm": 0.06, "colour_CIELAB": {"L*": 68, "a*": 3, "b*": -2, "C*": 4}, "sunlight_absorbed_by_an_opaque_piece_percent": 46, "daylight_through_a_10_nm_film_percent": 42, "width_of_hyperbolic_range_eV": 0.0, "absorption_of_a_small_sphere_in_water_um2_per_um3": {"400 to 700 nm": 21, "700 to 1350 nm": 8.3}, "mean_interband_ε2_from_800_to_2500_nm": 26}, "structure": {"cell": {"a": 4.777, "c": 10.73}, "sites": [["Ba", "2g", 0, 0.5, 0.2457], ["Pt", "1a", 0, 0, 0], ["Pt", "2g", 0, 0.5, 0.6165], ["Ag", "1b", 0.5, 0.5, 0], ["Sb", "1c", 0.5, 0.5, 0.5], ["Sb", "1d", 0, 0, 0.5], ["Sb", "2g", 0, 0.5, 0.8674]], "relaxed_in": "r²SCAN+rVV10", "starting_structure": "a calculated one from the Alexandria database"}, "ground_state": {"method": "r²SCAN+rVV10", "program": "dft", "energy_above_hull_meV_per_atom": 16, "magnetic_order": "none"}, "notes_on_the_results": {"notes": ["The free electrons' plasma energy is 3.93 eV (4.4 across c and 2.7 along c). The plasmon is given for light polarised across c, where the crystal conducts best. That polarisation's ε₁ first rises through zero at 1.97 eV, but with an ε₂ of 9.8 that is too damped to count as a plasmon. The lowest zero that is sharp, or has little loss, is the plasmon at 12.36 eV.", "For light polarised across c, the ε₂ of the transitions between bands is already over 1 at 0.3 eV, the lowest energy that is looked at, so no onset is given. A clear window, in which it stays under 1 just above the plasmon, is looked for only where the plasmon lies under 5 eV.", "Between 0.5 and 5 eV, a small sphere of it in water absorbs with its most prominent peak at 1.92 eV, where its cross-section for each volume is 22 μm² per μm³ and ε is −2.1 + 7.4i for the polarisation that absorbs most. By 5 eV that cross-section has risen further, to 51. The sphere's plasmon needs ε₁ near −3.5 and a small ε₂.", "From 5.49 eV to 5.87 eV, ε₁ is negative for one polarisation and positive for another, and that is the widest of several such stretches. But to count as hyperbolic it has to be larger in size than ε₂ in both, and no such range is 0.05 eV wide. Within that stretch it comes nearest at 5.76 eV, where ε is 0.75 + 8.6i across c and −0.59 + 6.8i along c."]}, "run_times": {"this_property": ["r²SCAN+rVV10 single point with independent-particle optics (10 atoms, 256 k-points, 128-point k-mesh for the optics, 172 bands, k·p interpolation between the k-points): 3.0 min on 4 vCPUs (AMD EPYC)."]}}